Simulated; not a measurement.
{"formula": "Si2O3(OH)2", "space_group": "C2", "property": "Bader charges", "method": {"name": "r²SCAN+rVV10, with Bader's analysis of the density", "program": "our DFT code", "known_error": "In our tests on over 100 crystals, our DFT code's and VASP's mean charges of an element differed by 0.01 e in the median, and by about 0.3 e at most, in perchlorates, where our DFT code's match a calculation with all the electrons."}, "notes": ["Sites are numbered by element in the order of the structure's list, and are given only where an element's atoms differ by 0.05 e or more.", "A Bader charge is not an oxidation state: in a salt it's usually smaller, and in an alloy it also counts how the atoms share the space.", "Our own script averages the atoms' charges, and gives any maximum of the density on a bond between two like atoms of a non-metal or metalloid to those atoms.", "The remaining notes are on the crystal's structure and ground state.", "The gap in r²SCAN+rVV10 is typically 20 to 30% too narrow, by our tests."], "structure": {"cell": {"a": 15.924, "b": 4.911, "c": 6.016, "beta": 111.9}, "sites": [["H", "4c", 0.1573, 0, 0.4476], ["H", "4c", 0.2264, 0.2832, 0.314], ["Si", "4c", 0.0939, 0.3174, 0.9904], ["Si", "4c", 0.0941, 0.7924, 0.6921], ["O", "2a", 0, 0.4297, 0], ["O", "2b", 0, 0.6754, 0.5], ["O", "4c", 0.0694, 0.0593, 0.8115], ["O", "4c", 0.1398, 0.5582, 0.8899], ["O", "4c", 0.1616, 0.2291, 0.2561], ["O", "4c", 0.1677, 0.8584, 0.5727]], "relaxed_in": "r²SCAN+rVV10", "starting_structure": "a calculated one from the Alexandria database"}, "values": {"mean_charges_e": {"H": 0.67, "Si": 3.36, "O": -1.61}, "charges_of_unlike_sites_e": {"O1": -1.68, "O2": -1.68, "O3": -1.69, "O4": -1.68, "O5": -1.5, "O6": -1.5}, "mean_basin_volumes_Å3": {"H": 1.4, "Si": 2.7, "O": 19.1}}, "ground_state": {"method": "r²SCAN+rVV10", "program": "our DFT code", "energy_above_hull_meV_per_atom": 33, "magnetic_order": "none"}, "notes_on_the_results": {"notes": ["The basins leave out 5% of the cell, where the density is under 0.001 electrons per bohr³."]}, "run_times": {"this_property": ["Our DFT code, r²SCAN+rVV10 single point with Bader charges (18 atoms, 200 k-points): 8 s on 16 vCPUs (AMD EPYC)."]}}